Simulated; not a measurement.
{"material": "amorphous Ta₀.₆Al₀.₄O₂.₁ on Si", "family": "amorphous insulators on silicon, germanium and other cubic channels", "design": {"channel": "Si", "host": "Ta", "guest": "Al", "share": 0.4, "nitrogen": 0}, "what": "one cell of amorphous Ta₀.₆Al₀.₄O₂.₁", "formula": "Al14Ta20O71", "method": "Quenched from the melt with the learned potential PET-MAD, which also gave the vibrations, and relaxed with its cell in r²SCAN (our DFT code). The gap with vibrations is from one snapshot, so its difference from the gap at rest is noisy. A gap is at Γ. It passes over one filled level for every 20 anions, and up to as many empty ones that are spread over fewer than ten atoms. The optical permittivity is from r²SCAN in VASP.", "check_against_measurements": {"summary": "This method failed its check, against internal photoemission from one group on 12 channels and photoemission from seven groups on silicon. Between channels, a change in the insulator's conduction edge over the channel's valence edge was 0.68 eV off (root mean square), where 0.5 was allowed and predicting no change gives 0.70. A change of insulator was 0.69 eV off for electrons, against 0.64, and 0.87 for holes, against 0.92. Without silica, both were about twice as far off as predicting no change. Against internal photoemission, the conduction edges of insulators other than silica lay 0.5 eV too low on silicon, on average, and 0.5 eV too high on germanium. Barriers for holes were 0.7 eV too high on average, and Al₂O₃'s and HfO₂'s on silicon 0.9 to 2.3 eV too high. Nine of the alloy channels weren't compared, SiGe among them. The channel's gap, which the barrier for electrons subtracts, is unchecked, as are the density, the permittivity and the bonds.", "properties": {}}, "caveats": ["By our own rule, a cell is partly crystallised if its cations' strongest Bragg peak is over half a perfect crystal's. Glassy ones have 0.15 to 0.4 of it, and some lie between.", "The hybrid's gaps of these glasses can miss those of real films by about 2 eV either way. Silica's is 9.9 eV against a measured 8.9 (Afanas'ev and Stesmans, 2000)."], "quench_ps": 13.8, "partly_crystallised": false, "density_g_cm3": 5.524, "optical_permittivity_zz": 3.213, "gap_ev": {"r2scan": 4.255, "hse06": 5.378, "dielectric_dependent_pbe0": 6.739, "dielectric_dependent_pbe0_with_vibrations": 6.249}, "cations": {"Al": {"anions_around": 4.5, "median_bond_angstrom": 1.804}, "Ta": {"anions_around": 5.3, "median_bond_angstrom": 1.924}}, "largest_force_left_ev_angstrom": 0.054, "structure_from_learned_potential": {"lattice_angstrom": [[11.425, 0.0, 0.0], [0.0, 11.425, 0.0], [0.0, 0.0, 11.425]], "sites_fractional": [["O", 0.93, 0.2155, 0.2395], ["Al", 0.0284, 0.1294, 0.9971], ["Ta", 0.2271, 0.4549, 0.3355], ["O", 0.9379, 0.6691, 0.1816], ["Al", 0.9684, 0.1023, 0.3556], ["Al", 0.7742, 0.0973, 0.5857], ["O", 0.8688, 0.1555, 0.0183], ["O", 0.4979, 0.221, 0.1784], ["O", 0.2914, 0.0001, 0.7902], ["O", 0.4199, 0.1436, 0.4008], ["O", 0.1588, 0.9301, 0.5381], ["O", 0.485, 0.3165, 0.5708], ["O", 0.9628, 0.4945, 0.8842], ["Ta", 0.8044, 0.7827, 0.1333], ["O", 0.7039, 0.1188, 0.2352], ["Ta", 0.0603, 0.196, 0.6034], ["Al", 0.449, 0.9113, 0.3111], ["Ta", 0.782, 0.2291, 0.1392], ["Al", 0.8588, 0.5274, 0.1971], ["Al", 0.5536, 0.1518, 0.3112], ["O", 0.4543, 0.9295, 0.1613], ["O", 0.0706, 0.8151, 0.7692], ["O", 0.967, 0.246, 0.8507], ["O", 0.5929, 0.3022, 0.3508], ["O", 0.0702, 0.1698, 0.4452], ["Al", 0.4746, 0.3634, 0.2548], ["Ta", 0.1013, 0.6332, 0.1313], ["O", 0.8998, 0.1896, 0.6013], ["O", 0.7456, 0.1407, 0.7524], ["O", 0.546, 0.7977, 0.6451], ["O", 0.6475, 0.1626, 0.5301], ["O", 0.3346, 0.3978, 0.1674], ["O", 0.1327, 0.7978, 0.2181], ["O", 0.2234, 0.5894, 0.2395], ["O", 0.2632, 0.1915, 0.5964], ["Ta", 0.1616, 0.8493, 0.3897], ["O", 0.0928, 0.7402, 0.001], ["Ta", 0.5241, 0.8975, 0.0196], ["Ta", 0.3173, 0.4216, 0.0065], ["O", 0.8631, 0.6984, 0.9517], ["O", 0.5496, 0.483, 0.1961], ["O", 0.4012, 0.2854, 0.9639], ["O", 0.7734, 0.8593, 0.2724], ["Ta", 0.9867, 0.8407, 0.9134], ["Ta", 0.1723, 0.9256, 0.7009], ["O", 0.8337, 0.5119, 0.3487], ["O", 0.1537, 0.3225, 0.2845], ["O", 0.7327, 0.6255, 0.1501], ["O", 0.9346, 0.8827, 0.0872], ["Ta", 0.7961, 0.2415, 0.8612], ["O", 0.6908, 0.8623, 0.0459], ["O", 0.0865, 0.3526, 0.6519], ["O", 0.0829, 0.0668, 0.7016], ["O", 0.1811, 0.5263, 0.0286], ["O", 0.4908, 0.5676, 0.526], ["Ta", 0.0907, 0.6267, 0.5143], ["O", 0.8426, 0.8827, 0.829], ["Al", 0.5132, 0.2006, 0.0246], ["Ta", 0.8009, 0.5474, 0.4983], ["O", 0.2278, 0.7069, 0.4521], ["O", 0.8336, 0.0582, 0.4225], ["O", 0.9361, 0.5625, 0.5822], ["Ta", 0.4144, 0.1613, 0.5599], ["O", 0.7951, 0.389, 0.145], ["O", 0.0745, 0.2822, 0.0365], ["O", 0.0765, 0.5184, 0.3939], ["O", 0.0368, 0.9672, 0.3209], ["O", 0.5216, 0.0566, 0.9806], ["O", 0.575, 0.9966, 0.3531], ["O", 0.1459, 0.6056, 0.6792], ["Al", 0.0409, 0.3207, 0.1833], ["Ta", 0.5494, 0.7123, 0.5056], ["Ta", 0.8159, 0.5675, 0.856], ["O", 0.0361, 0.9945, 0.9156], ["O", 0.7734, 0.3929, 0.81], ["O", 0.7139, 0.422, 0.5488], ["O", 0.4899, 0.7762, 0.373], ["O", 0.4077, 0.8453, 0.9123], ["O", 0.3663, 0.4597, 0.6967], ["O", 0.6792, 0.5481, 0.9417], ["O", 0.0049, 0.4726, 0.1633], ["O", 0.5186, 0.7255, 0.0831], ["O", 0.5986, 0.8973, 0.8273], ["Ta", 0.7199, 0.8414, 0.7335], ["Al", 0.0602, 0.9317, 0.1715], ["Al", 0.3994, 0.446, 0.5402], ["Ta", 0.5752, 0.5795, 0.0708], ["O", 0.0925, 0.0675, 0.1192], ["O", 0.3888, 0.4136, 0.3788], ["O", 0.7099, 0.6879, 0.4842], ["O", 0.3132, 0.8166, 0.6756], ["O", 0.4374, 0.5249, 0.9809], ["O", 0.7504, 0.9424, 0.6128], ["Al", 0.0477, 0.3696, 0.9092], ["Al", 0.7283, 0.9917, 0.3332], ["O", 0.7643, 0.6709, 0.7312], ["O", 0.243, 0.4659, 0.518], ["Al", 0.6263, 0.3077, 0.5001], ["O", 0.1959, 0.3927, 0.8589], ["Ta", 0.4259, 0.9024, 0.755], ["Ta", 0.2069, 0.4573, 0.7009], ["O", 0.4661, 0.0319, 0.6487], ["O", 0.3029, 0.9205, 0.3539], ["O", 0.015, 0.7575, 0.4605], ["O", 0.6711, 0.2428, 0.9976]]}, "structure_after_r2scan": {"lattice_angstrom": [[11.44, 0.135, -0.182], [0.135, 11.18, 0.32], [-0.182, 0.32, 12.077]], "sites_fractional": [["O", 0.9384, 0.2165, 0.2351], ["Al", 0.0356, 0.1467, 0.9979], ["Ta", 0.221, 0.4523, 0.3363], ["O", 0.9349, 0.6707, 0.1765], ["Al", 0.9736, 0.1016, 0.3458], ["Al", 0.7894, 0.0811, 0.5454], ["O", 0.8767, 0.1695, 0.0248], ["O", 0.5012, 0.2243, 0.1774], ["O", 0.3003, 0.9867, 0.7746], ["O", 0.4264, 0.1015, 0.3859], ["O", 0.1632, 0.8834, 0.5423], ["O", 0.4773, 0.2979, 0.5511], ["O", 0.9514, 0.5209, 0.9164], ["Ta", 0.8054, 0.7918, 0.1168], ["O", 0.7139, 0.1246, 0.2311], ["Ta", 0.0664, 0.1739, 0.592], ["Al", 0.4369, 0.9399, 0.3323], ["Ta", 0.7863, 0.2361, 0.1354], ["Al", 0.8561, 0.53, 0.1979], ["Al", 0.5626, 0.1453, 0.2995], ["O", 0.4365, 0.9422, 0.1844], ["O", 0.0834, 0.8142, 0.7916], ["O", 0.9744, 0.2801, 0.8742], ["O", 0.583, 0.2917, 0.3504], ["O", 0.0674, 0.1604, 0.4407], ["Al", 0.4707, 0.3652, 0.2538], ["Ta", 0.0931, 0.6345, 0.1307], ["O", 0.9054, 0.1646, 0.5959], ["O", 0.7593, 0.172, 0.7789], ["O", 0.5616, 0.7802, 0.6737], ["O", 0.6538, 0.1491, 0.5242], ["O", 0.3393, 0.3969, 0.1626], ["O", 0.1241, 0.7911, 0.2191], ["O", 0.2199, 0.5807, 0.2283], ["O", 0.265, 0.1643, 0.5661], ["Ta", 0.1533, 0.8373, 0.3855], ["O", 0.0913, 0.7473, 0.0082], ["Ta", 0.5042, 0.9079, 0.0521], ["Ta", 0.3169, 0.4324, 0.0133], ["O", 0.8507, 0.7313, 0.9618], ["O", 0.5542, 0.4785, 0.1926], ["O", 0.4046, 0.302, 0.9664], ["O", 0.7952, 0.8609, 0.2539], ["Ta", 0.9887, 0.862, 0.9148], ["Ta", 0.188, 0.8913, 0.6963], ["O", 0.8207, 0.5167, 0.339], ["O", 0.1653, 0.3135, 0.2843], ["O", 0.7301, 0.6351, 0.1467], ["O", 0.9359, 0.8967, 0.078], ["Ta", 0.8043, 0.268, 0.878], ["O", 0.6701, 0.8771, 0.056], ["O", 0.1003, 0.3224, 0.6544], ["O", 0.0967, 0.0399, 0.6846], ["O", 0.1609, 0.5144, 0.0276], ["O", 0.4724, 0.5672, 0.5352], ["Ta", 0.0847, 0.6046, 0.5009], ["O", 0.8541, 0.9059, 0.8192], ["Al", 0.5166, 0.2133, 0.0319], ["Ta", 0.7922, 0.5387, 0.4823], ["O", 0.2186, 0.6817, 0.4283], ["O", 0.8406, 0.0518, 0.4076], ["O", 0.9315, 0.5386, 0.5602], ["Ta", 0.4156, 0.1376, 0.5375], ["O", 0.7918, 0.3981, 0.1428], ["O", 0.0898, 0.2908, 0.0472], ["O", 0.0658, 0.5042, 0.3824], ["O", 0.0342, 0.9646, 0.3104], ["O", 0.5117, 0.066, 0.9979], ["O", 0.5939, 0.9885, 0.337], ["O", 0.1416, 0.5902, 0.6589], ["Al", 0.0528, 0.3167, 0.1845], ["Ta", 0.5407, 0.7124, 0.5346], ["Ta", 0.8028, 0.5872, 0.8749], ["O", 0.0371, 0.0168, 0.9138], ["O", 0.764, 0.427, 0.8264], ["O", 0.7073, 0.4102, 0.5311], ["O", 0.4766, 0.8149, 0.4286], ["O", 0.4305, 0.849, 0.9205], ["O", 0.3591, 0.4239, 0.6832], ["O", 0.6605, 0.5856, 0.9487], ["O", 0.0021, 0.4695, 0.1686], ["O", 0.5023, 0.7327, 0.1176], ["O", 0.6078, 0.9331, 0.8068], ["Ta", 0.7273, 0.8593, 0.7338], ["Al", 0.0585, 0.9328, 0.1689], ["Al", 0.3896, 0.4366, 0.5334], ["Ta", 0.5691, 0.5934, 0.0814], ["O", 0.1, 0.0669, 0.113], ["O", 0.3872, 0.4182, 0.3732], ["O", 0.6951, 0.679, 0.4936], ["O", 0.3332, 0.7884, 0.6976], ["O", 0.4262, 0.5484, 0.9945], ["O", 0.7623, 0.9363, 0.6022], ["Al", 0.0591, 0.4068, 0.9394], ["Al", 0.7419, 0.9835, 0.316], ["O", 0.7783, 0.6883, 0.7459], ["O", 0.2342, 0.4543, 0.5078], ["Al", 0.6197, 0.2955, 0.4916], ["O", 0.1937, 0.4107, 0.8595], ["Ta", 0.441, 0.8937, 0.7648], ["Ta", 0.2038, 0.438, 0.7029], ["O", 0.4635, 0.011, 0.6332], ["O", 0.2846, 0.918, 0.3516], ["O", 0.0076, 0.7439, 0.451], ["O", 0.6712, 0.2528, 0.0064]]}, "run_times": ["r²SCAN and HSE06 on the channel's crystal in our DFT code (8 atoms): 26 s on 16 vCPUs (Intel Xeon).", "melt, quench and vibrations of the glass with PET-MAD, 6 runs (105 atoms): 1,544 to 1,998 s each on 4 vCPUs (AMD EPYC, Intel Xeon).", "r²SCAN relaxation of the glass in our DFT code, 6 runs (105 atoms): 143 to 488 s each on 16 vCPUs (AMD EPYC).", "levels of the glass in our DFT code, once with HSE06 and twice with dielectric-dependent PBE0, 6 runs (105 atoms): 181 to 343 s each on 16 vCPUs (AMD EPYC).", "melt and quench of the insulator on the channel with PET-MAD, 10 runs (222 atoms): 1,376 to 5,538 s each on 16 vCPUs (AMD EPYC).", "r²SCAN relaxation of the stack in our DFT code, 10 runs (222 atoms): 93 to 482 s each on 16 vCPUs (AMD EPYC, Intel Xeon)."]}